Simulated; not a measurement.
{"formula": "ScHfInAl", "space_group": "P4mm", "property": "electric field gradients and quadrupole couplings", "method": {"name": "r²SCAN", "program": "dft", "known_error": "In our tests on 74 crystals, none a known magnet or with a U, 83 quadrupole couplings lay typically 10% from the measured ones, but small ones can be far off, and in four salts with nearly degenerate d orbitals Fe's Mössbauer splittings were mostly 1.6 to 3 times too large."}, "notes": ["The gradients are for atoms at rest. Vzz is the tensor's principal value of largest size. A coupling is the size of eQVzz/h, for the isotope's tabulated quadrupole moment Q (Stone, IAEA, INDC(NDS)-0833, 2021).", "Spin–orbit coupling is left out, which can move the gradients at and beside Hf and In. In our tests it moved some heavy elements' by next to nothing, and Bi's in Bi₂Se₃ by over half.", "The gradients are those of the magnetic state, whose order, uneven filling of the orbitals or slight distortion can give a site a gradient or an asymmetry that the structure's symmetry forbids. Where it makes a site's atoms differ, the largest is given. An NQR line leaves out the hyperfine field of that order, which would split it.", "The remaining notes are on the crystal's structure and ground state.", "r²SCAN can give a metal moments that are too large, or that the real one lacks, and can choose the wrong order."], "caution": "Some of these results are doubtful; see the notes after them.", "structure": {"cell": {"a": 3.054, "c": 8.717}, "sites": [["Sc", "1a", 0, 0, 0], ["Hf", "1a", 0, 0, 0.4667], ["In", "1b", 0.5, 0.5, 0.7323], ["Al", "1b", 0.5, 0.5, 0.2376]], "relaxed_in": "r²SCAN", "starting_structure": "a calculated one from the Alexandria database"}, "values": {"sites": {"Sc": {"Vzz_1e21_V_per_m2": 0.35, "asymmetry": 0.0, "isotope": "45Sc", "quadrupole_coupling_size_MHz": 1.88, "highest_NQR_line_MHz": 0.404}, "Hf": {"Vzz_1e21_V_per_m2": 11.2, "asymmetry": 0.0, "isotope": "177Hf", "quadrupole_coupling_size_MHz": 913, "highest_NQR_line_MHz": 196}, "In": {"Vzz_1e21_V_per_m2": -13.8, "asymmetry": 0.0, "isotope": "115In", "quadrupole_coupling_size_MHz": 258, "highest_NQR_line_MHz": 42.9}, "Al": {"Vzz_1e21_V_per_m2": -2.78, "asymmetry": 0.0, "Vzz_axis": "along c", "isotope": "27Al", "quadrupole_coupling_size_MHz": 9.87, "highest_NQR_line_MHz": 2.96}}}, "ground_state": {"method": "r²SCAN", "program": "dft", "energy_above_hull_meV_per_atom": 96, "magnetic_order": "ferromagnetic", "kind_of_order_is_decided_in_this_method": false}, "notes_on_the_results": {"notes": ["By Löwdin's projections, Al's p orbital along the axis of Vzz holds 0.98 electrons, and the two across it 0.74 each on average. These counts move charge from anions to cations, so they compare only between sites with like neighbours, and to about 0.03 electron. In our tests such counts followed large changes of a gradient, but not always those of about 10%.", "At Sc, Hf and In, a coarser mesh of k-points may change the gradient by up to a quarter, or by 0.04 × 10²¹ V/m² where it is small.", "The remaining notes are on the crystal's structure and ground state.", "The magnetic order is undecided, since the lowest states are too close to rank with confidence."]}, "run_times": {"this_property": ["r²SCAN single point with electric field gradients, 2 runs (4 atoms, spin-polarised): 42 s (4,800 k-points) and 88 s (12,168 k-points) on 16 vCPUs (AMD EPYC).", "r²SCAN single point (4 atoms, 3,072 k-points, spin-polarised): 83 s on 4 vCPUs (AMD EPYC).", "Together these used 40 vCPU-minutes."]}}